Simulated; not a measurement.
{"formula": "La2Rh2In3", "space_group": "C2/m", "property": "Bader charges", "method": {"name": "r²SCAN, with Bader's analysis of the density", "program": "our DFT code", "known_error": "In our tests on over 100 crystals, our DFT code's and VASP's mean charges of an element differed by 0.01 e in the median, and by about 0.3 e at most, in perchlorates, where our DFT code's match a calculation with all the electrons."}, "notes": ["Sites are numbered by element in the order of the structure's list, and are given only where an element's atoms differ by 0.05 e or more.", "A Bader charge is not an oxidation state: in a salt it's usually smaller, and in an alloy it also counts how the atoms share the space.", "Our own script averages the atoms' charges, and gives any maximum of the density on a bond between two like atoms of a non-metal or metalloid to those atoms.", "Electrons between the atoms, as in an electride, count as an atom's unless the density has a maximum there."], "structure": {"cell": {"a": 10.303, "b": 4.508, "c": 7.671, "beta": 112.85}, "sites": [["La", "4i", 0.3587, 0, 0.2186], ["Rh", "4i", 0.3716, 0, 0.7918], ["In", "2a", 0, 0, 0], ["In", "4i", 0.1363, 0, 0.4457]], "relaxed_in": "r²SCAN", "starting_structure": "a calculated one from the Alexandria database"}, "values": {"mean_charges_e": {"La": 1.36, "Rh": -1.17, "In": -0.13}, "charges_of_unlike_sites_e": {"In1": -0.17, "In2": -0.11}, "mean_basin_volumes_Å3": {"La": 23.4, "Rh": 23.5, "In": 23.5}}, "ground_state": {"method": "r²SCAN", "program": "our DFT code", "energy_above_hull_meV_per_atom": 56, "magnetic_order": "none"}, "run_times": {"this_property": ["Our DFT code, r²SCAN single point with Bader charges (7 atoms, 576 k-points): 15 s on 16 vCPUs (AMD EPYC)."]}}